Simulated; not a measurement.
{"formula": "Ba2Mn(BO3)2", "space_group": "C2/m", "property": "relaxed structure and formation energy", "method": {"name": "r²SCAN+U (U = 1.7 eV on Mn)", "program": "dft", "known_error": "On oxides and halides with a U in our tests, it missed measured formation enthalpies by 0.03 eV per atom and volumes by 1% on average. Its competing phases and elements may have used one too. Put on one zero, their energies agreed within 0.13 meV per atom in nine of ten, but about one magnetic run in fifty ended in another state."}, "notes": ["A learned potential took the relaxation's first steps, and DFT finished it. No distortion of lower symmetry was looked for, except any that an order of spins or orbitals brings, so the crystal may be unstable against one.", "The hull is built from a list of measured and predicted phases of these elements, in the same method. Most of those were relaxed by a learned potential and then loosely by DFT, which in a few left the potential's cell as it was.", "The energies of the metals with a U, and of O₂, F₂ and Cl₂, each have a shift that is fitted to measured formation enthalpies.", "A label such as O1 counts that element's sites, in the structure's order.", "The formation energy is relative to bcc Ba, Mn's fitted energy, α-rhombohedral B and O₂'s fitted energy.", "Our list of phases has no other structure of this formula, so none was compared.", "Its gap is called direct or indirect in the zone of the magnetic cell, which is twice as large as the crystal's primitive cell and folds its bands.", "In our tests on oxides of divalent Mn or Ni, the gap in r²SCAN with a U was mostly too narrow, by up to 1.8 eV.", "r²SCAN+U can choose the wrong magnetic order, or give one to a crystal that really has none."], "values": {"formation_energy_eV_per_atom": -2.899, "energy_above_hull_meV_per_atom": 0, "band_gap_eV": 4.33, "gap_is_direct": true, "least_direct_gap_eV": 4.33, "density_g_per_cm3": 5.19, "volume_Å3_per_atom": 13.01, "magnetic_order": "antiferromagnetic", "kind_of_order_is_decided_in_this_method": true, "net_moment_μB_per_formula_unit": 0.0, "dimensions_of_bonding": 3, "is_polar": false, "nearest_neighbours_Å": {"B–O": 1.38, "Mn–O": 2.18, "Ba–O": 2.74}, "neighbours": {"Ba": "10 O (9 at 2.74 to 3.03 and 1 at 3.43 Å) [2 more O at 3.60 Å]", "Mn": "6 O (4 at 2.18 and 2 at 2.27 Å) [MnO₆ octahedron, angles 86 to 94°]", "B": "3 O (1 at 1.38 and 2 at 1.39 Å)", "O1": "1 B at 1.38 Å, 1 Mn at 2.27 Å (B–O–Mn 163°) and 4 Ba (2 at 2.79, 1 at 3.03 and 1 at 3.43 Å)", "O2": "1 B at 1.39 Å, 1 Mn at 2.18 Å (B–O–Mn 134°) and 3 Ba (1 at 2.74, 1 at 2.77 and 1 at 2.89 Å)"}, "shortest_distances_of_other_pairs_Å": {"Ba–B": 3.14, "Ba–Mn": 3.51, "Ba–Ba": 3.62}, "lowest_mixture_of_other_formulas": [{"formula": "Ba3(BO3)2", "space_group": "C2/c", "share_of_atoms": 0.5, "formation_energy_eV_per_atom": -3.107, "structure_is_from": "our own calculations"}, {"formula": "BaMnB2O5", "space_group": "P2_1/c", "share_of_atoms": 0.409, "formation_energy_eV_per_atom": -2.778, "structure_is_from": "OQMD"}, {"formula": "MnO", "space_group": "Fm-3m", "share_of_atoms": 0.091, "formation_energy_eV_per_atom": -1.97, "structure_is_from": "the Materials Project"}], "energy_above_that_mixture_meV_per_atom": -30}, "structure": {"cell": {"a": 9.514, "b": 5.352, "c": 6.391, "beta": 118.4}, "sites": [["Ba", "4i", 0.215, 0, 0.6805], ["Mn", "2a", 0, 0, 0], ["B", "4i", 0.4284, 0, 0.2355], ["O", "4i", 0.271, 0, 0.1888], ["O", "8j", 0.0078, 0.2764, 0.2555]], "relaxed_in": "r²SCAN+U (U = 1.7 eV on Mn)", "before_relaxation": {"source": "a calculated one from the Open Quantum Materials Database", "space_group": "C2/m", "cell": {"a": 9.567, "b": 5.351, "c": 6.448, "beta": 119.08}, "sites": [["Ba", "4i", 0.2128, 0, 0.6842], ["Mn", "2a", 0, 0, 0], ["B", "4i", 0.4325, 0, 0.2345], ["O", "4i", 0.2732, 0, 0.1788], ["O", "8j", 0.0134, 0.2753, 0.2587]]}}, "notes_on_the_results": {"notes": ["Through its 10 O, Ba shares faces with 3 Ba and 2 Mn, edges with 2 Ba, 2 Mn and 3 B, and corners with 8 Ba and 4 B. Through its 6 O, Mn shares faces with 4 Ba, edges with 4 Ba, and corners with 6 B. Through its 3 O, B shares edges with 3 Ba, and corners with 4 Ba and 3 Mn.", "The relaxed crystal is itself among the listed phases, one from OQMD.", "Occupations of the d shells' natural orbitals, out of 1 for each spin, with U = 1.7 eV on Mn: Mn, majority 1.00 × 3, 0.99 × 2 and minority 0.09, 0.07, 0.03 × 2, 0.02."]}, "run_times": {"relaxation_and_ground_state": ["The learned potential PET-OMat, first guess at the structure, which DFT may not use (11 atoms): 9 s on 4 vCPUs (AMD EPYC).", "r²SCAN+U single point, 8 runs (spin-polarised): from 8 s (11 atoms, 48 k-points, light settings) to 30 s (22 atoms, 24 k-points, light settings) on 4 vCPUs (AMD EPYC), summing to 2.1 min.", "r²SCAN+U single point, 4 runs (spin-polarised): from 6 s (22 atoms, 24 k-points, light settings) to 21 s (22 atoms, 144 k-points) on 16 vCPUs (AMD EPYC), summing to 49 s.", "r²SCAN+U relaxation (11 atoms, 60 k-points, spin-polarised, 6 steps): 9 s on 16 vCPUs (AMD EPYC).", "r²SCAN+U single point with band energies, 2 runs (22 atoms, 144 k-points, spin-polarised): 26 s (bands at 14 k-points) and 56 s (bands at 147 k-points) on 16 vCPUs (AMD EPYC).", "Together these used 46 vCPU-minutes."]}}